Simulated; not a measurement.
{"formula": "C8H8EuNO9", "space_group": "P-1", "property": "effective masses", "method": {"name": "r²SCAN+rVV10 without spin–orbit coupling or phonons, as the bare bands' conductivity masses, averaged over each edge's carriers at 300 K", "program": "The DFT code and BoltzTraP2 26.3.1", "known_error": "We have no test on magnets or on bands as narrow as its electrons' and holes', whose masses depend strongly on the functional, and whose real carriers often hop as small polarons."}, "notes": ["A carrier's mass is the harmonic mean over directions.", "The distance to the next band is the least at one k-point, among the states within 0.1 eV of the edge.", "A density-of-states mass is that of one band with both spins which would hold as many carriers.", "Spin–orbit coupling on its heavy atoms can change the masses markedly.", "The moments are held in their order, which a real crystal may have lost at 300 K. Another order, even of nearly the same energy, can halve or double a heavy mass.", "Values are capped at 50 mₑ. A heavier mass is only rough, and the interpolation's noise can make it far too light.", "Coordinates of k are in the reciprocal axes of the conventional cell.", "The remaining notes are on the crystal's structure and ground state.", "r²SCAN puts Eu's filled 4f levels too high, which narrows the gap of a compound of divalent Eu or closes it, and its volume can be 5% too small. It also binds trivalent Eu too weakly, by about 0.6 eV for each Eu atom beyond its usual error, in our test against measurement.", "Beside the open 4f shell of trivalent Ce, Eu or Yb, the gap in r²SCAN+rVV10 usually opens at the 4f levels, and was 4 to 8 times too narrow in our tests on five oxides.", "r²SCAN+rVV10 can choose the wrong magnetic order, or give one to a crystal that really has none."], "caution": "Some of these results are doubtful; see the notes after them.", "structure": {"cell": {"a": 6.883, "b": 8.057, "c": 10.181, "alpha": 77.93, "beta": 73.65, "gamma": 92.36}, "sites": [["N", "2i", 0.1096, 0.2322, 0.0442], ["H", "2i", 0.015, 0.4275, 0.9156], ["H", "2i", 0.2087, 0.0327, 0.1624], ["H", "2i", 0.2424, 0.6878, 0.4368], ["H", "2i", 0.2994, 0.6876, 0.7095], ["H", "2i", 0.3241, 0.0484, 0.7198], ["H", "2i", 0.3521, 0.902, 0.9557], ["H", "2i", 0.4136, 0.6447, 0.5668], ["H", "2i", 0.4269, 0.6947, 0.3053], ["Eu", "2i", 0.2293, 0.3599, 0.3179], ["C", "2i", 0.0899, 0.312, 0.9187], ["C", "2i", 0.0961, 0.9577, 0.4704], ["C", "2i", 0.1393, 0.337, 0.6633], ["C", "2i", 0.1651, 0.2468, 0.8011], ["C", "2i", 0.2006, 0.086, 0.0576], ["C", "2i", 0.2629, 0.0988, 0.8121], ["C", "2i", 0.279, 0.0184, 0.9426], ["C", "2i", 0.4657, 0.5902, 0.0015], ["O", "2i", 0.0406, 0.298, 0.1543], ["O", "2i", 0.0352, 0.4611, 0.6607], ["O", "2i", 0.0965, 0.8045, 0.5312], ["O", "2i", 0.2259, 0.2789, 0.5591], ["O", "2i", 0.234, 0.0446, 0.3682], ["O", "2i", 0.3612, 0.6122, 0.1179], ["O", "2i", 0.347, 0.6191, 0.3925], ["O", "2i", 0.4243, 0.6498, 0.6591], ["O", "2i", 0.4782, 0.3004, 0.1128]], "relaxed_in": "r²SCAN+rVV10", "starting_structure": "a measured one from the Crystallography Open Database"}, "values": {"electron_mass_mₑ": "over 50", "electron_masses_by_direction_mₑ": {"at 18° from the normal to the ac plane": 34, "at 15° from [1−1−1]": "over 50", "at 18° from a": "over 50"}, "electron_density_of_states_mass_mₑ": 12, "effective_density_of_conduction_states_at_300_K_per_cm3": 1e+21, "conduction_bottom_at": "zone-boundary point k = (0.5, 0, 0.5)", "distance_to_the_next_conduction_band_of_its_spin_eV": 0.02, "distance_to_the_conduction_bottom_of_the_other_spin_eV": 2.88, "hole_mass_mₑ": 20, "hole_masses_by_direction_mₑ": {"at 11° from [1−10]": 14, "at 9° from the normal to the ab plane": 17, "at 17° from [110]": 46}, "hole_density_of_states_mass_mₑ": 7.8, "effective_density_of_valence_states_at_300_K_per_cm3": 5.4e+20, "valence_top_at": "zone-boundary point k = (0.5, −0.5, 0)", "distance_to_the_next_valence_band_of_its_spin_eV": 0.02, "distance_to_the_valence_top_of_the_other_spin_eV": 0.05}, "ground_state": {"method": "r²SCAN+rVV10", "program": "dft", "energy_above_hull_meV_per_atom": 198, "magnetic_order": "ferromagnetic", "kind_of_order_is_decided_in_this_method": false}, "notes_on_the_results": {"notes": ["The conduction band comes within 0.02 eV of its bottom at Γ too.", "Electrons, whose edge lies at the zone-boundary point k = (0.5, 0, 0.5): 33.6 mₑ at 18° from the normal to the ac plane, 87 at 15° from [1−1−1] and 1100 at 18° from a, with a harmonic mean of 71. Their band comes within 0.02 eV of that edge at Γ, where the gap counts as direct. Their density-of-states mass, that of one band with both spins which would hold as many carriers as all their valleys do, is 11.9 mₑ. At the edge's own wavevector, the next band of its spin lies 0.10 eV higher. Among the states within 0.1 eV of the edge, that vertical distance falls to about 0.02 eV. The other spin's edge lies about 2.88 eV higher.", "The valence band comes within 0.02 eV of its top at Γ too.", "The gap of these bands, 0.43 eV, is well under HSE06's, 2.71, so their edges may be other states than the real ones, or have other shapes.", "The remaining notes are on the crystal's structure and ground state.", "The crystal's relaxation moved far from the starting structure.", "Its Eu has a moment of about 6 μB, which marks it as trivalent, or nearly so. The real trivalent ion has no moment in its ground state, since its orbital moment, which is left out here, cancels its spin. r²SCAN+rVV10 also puts its one empty majority-spin 4f level at or just above the Fermi level, which closes any real gap or makes it far too narrow.", "The magnetic order is undecided, since the lowest states are too close to rank with confidence.", "The gap depends on the order: in r²SCAN+rVV10 and on the same k-points, another state, with opposed spins and no net moment, has a gap that is 0.07 eV wider."]}, "run_times": {"this_property": ["r²SCAN+rVV10 single point with band energies, 4 runs (54 atoms, 84 k-points, spin-polarised): from 81 s (bands at 62 k-points) to 3.2 min (bands at 320 k-points) on 16 vCPUs (AMD EPYC), summing to 9.3 min.", "BoltzTraP2, band interpolation and Boltzmann transport (54 atoms, 14 bands, 209 irreducible k-points): 9 s on 4 vCPUs (Intel Xeon).", "Together these used 2.5 vCPU-hours."]}}